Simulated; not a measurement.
{"formula": "Cu3NiSe4", "space_group": "P-43m", "property": "band gap", "method": {"name": "HSE06, without phonons or spin–orbit coupling", "program": "dft", "known_error": "In our tests HSE06 left no gap in two magnets that are measured to have one of about 1 eV or more."}, "notes": ["The calculation keeps the crystal's symmetry, so it could miss a gap that needs orbitals or charges to order, or atoms to pair.", "The remaining notes are on the crystal's structure and ground state.", "Without a U, r²SCAN can turn an insulating sulfide or selenide with moments into a metal, as r²SCAN did GaV₄S₈ in our tests, though most such metals had no gap in HSE06 either."], "caution": "The crystal's structure or ground state is in some doubt; see the notes after the results.", "structure": {"cell": {"a": 5.471}, "sites": [["Cu", "3c", 0, 0.5, 0.5], ["Ni", "1b", 0.5, 0.5, 0.5], ["Se", "4e", 0.2496, 0.2496, 0.2496]], "relaxed_in": "r²SCAN", "starting_structure": "a calculated one from the Alexandria database"}, "values": {"band_gap_eV": 0.0, "sizes_of_the_largest_moments_within_atomic_spheres_μB": {"Ni": 1.2}}, "ground_state": {"method": "r²SCAN", "program": "dft", "energy_above_hull_meV_per_atom": 76, "band_gap_eV": 0.0, "magnetic_order": "antiferromagnetic"}, "notes_on_the_results": {"notes": ["The remaining notes are on the crystal's structure and ground state.", "Another structure of this formula, one from OQMD in space group I-42m, lies 29 meV per atom below the crystal.", "Only some starts reach its moments, and DFT often gives such a metal moments that the real one lacks, so this one's may not be real.", "In its magnetic order, a distortion strains the crystal by up to 0.6%, which is averaged out in the structure that is given."]}, "run_times": {"this_property": ["HSE06 single point with band energies (16 atoms, 75 k-points, bands at 10 k-points, spin-polarised): 4.3 min on 32 vCPUs (Intel Xeon).", "PBEsol+U single point (16 atoms, 8 k-points, spin-polarised): 20 s on 4 vCPUs (Intel Xeon).", "HSE06 single point (16 atoms, 75 k-points, spin-polarised): 4.4 min on 16 vCPUs (Intel Xeon).", "Together these used 3.5 vCPU-hours."]}}